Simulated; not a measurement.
{"formula": "BaAgScSeS2", "space_group": "Cmcm", "property": "large polarons", "method": {"name": "r²SCAN, by Fröhlich's model and Feynman's solution of it, from the band masses, the Born charges and the vibrations at Γ", "program": "dft", "known_error": "In our tests on six simple semiconductors and halides, the electrons' coupling lay within 20% of the value that follows from measurements in five (listed by Devreese, arXiv:cond-mat/0004497) and was half of it in CuCl (whose measured phonon we took from memory), and holes, edges of d or f bands and compounds of Pb, Bi or Po weren't tested."}, "notes": ["Spin–orbit coupling is left out. Where an edge is made of the levels of Se, other than s levels, it can change that carrier's mass severalfold, and the other values change with the mass.", "Masses are in electron masses, at the polar phonons' energy from each band edge, and α is the Fröhlich coupling. The model leaves out short-range forces, which can trap a carrier whatever its α.", "Here k is in the reciprocal vectors of the cell that is given.", "The remaining notes are on the crystal's structure and ground state.", "r²SCAN puts Cu's and Ag's filled d levels too high, so such a compound's gap is typically 0.6 to 1.1 eV too narrow, and can close."], "caution": "Some of these results are doubtful; see the notes after them.", "values": {"electron_frohlich_coupling": 2.51, "electron_polaron_binding_meV": 74, "electron_polaron_mass_m_e": 1.8, "hole_frohlich_coupling": 2.13, "hole_polaron_binding_meV": 62, "hole_polaron_mass_m_e": 1.1, "mean_longitudinal_polar_phonon_meV": 29}, "structure": {"cell": {"a": 4.047, "b": 13.87, "c": 10.27}, "sites": [["Ag", "4c", 0, 0.463, 0.25], ["Ba", "4c", 0, 0.7563, 0.25], ["Sc", "4a", 0, 0, 0], ["Se", "4c", 0, 0.0794, 0.25], ["S", "8f", 0, 0.3743, 0.0427]], "relaxed_in": "r²SCAN", "starting_structure": "a calculated one from the Open Quantum Materials Database"}, "ground_state": {"method": "r²SCAN", "program": "dft", "energy_above_hull_meV_per_atom": 94, "magnetic_order": "none"}, "notes_on_the_results": {"notes": ["ε∞ is 6.82 and ε₀ is 27.7, and 1/ε∞ − 1/ε₀, as a mean over directions, is 0.109. The longitudinal polar modes that screen most lie between 21 and 38 meV.", "Electrons, at the zone-boundary point k = (0, 1, 0): the conductivity mass is 0.97, and α uses ⟨√m⟩² = 1.1. Summed over the polar modes, α is 2.51, and with a mean phonon of 28 meV the length √(ħ/2mω) is 11.1 Å. The polaron is bound by 73.5 meV, and its mass is 1.8. With the band's anisotropy, the coupling is taken to add to the polaron's mass as α = 2.92 would in a round band. By direction and band, the masses run from about 0.51 to 2.1 or more, so one mass stands for them only roughly.", "Holes, at Γ: the conductivity mass is 0.64, and α uses ⟨√m⟩² = 0.79. Summed over the polar modes, α is 2.13, and with a mean phonon of 28 meV the length √(ħ/2mω) is 13.1 Å. The polaron is bound by 61.9 meV, and its mass is 1.1. With the band's anisotropy, the coupling is taken to add to the polaron's mass as α = 2.80 would in a round band. By direction and band, the masses run from about 0.28 to 2.5 or more, so one mass stands for them only roughly.", "With so narrow a calculated gap, ε∞ and a light band's mass can be far off, and the polarons' values with them."]}, "run_times": {"this_property": ["r²SCAN DFPT Γ-point phonons, permittivity and Born charges with their ground state (12 atoms, 81 k-points, further k-points of its own for the field's response): 2.4 min on 16 vCPUs (Intel Xeon).", "r²SCAN single point with band energies, 2 runs (12 atoms, 48 k-points, bands at 56 k-points): 20 s each on 4 vCPUs (Intel Xeon).", "Together these used 41 vCPU-minutes."]}}